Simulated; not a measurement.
{"what": "The passage of one Li atom through monolayer GaS with one S vacancy in the upper face.", "series": ["Metals through monolayer GaS with one S vacancy in the upper face (the metal changes)", "Li through openings in monolayer GaS (the opening changes)", "Li through sheets with one chalcogen vacancy in the upper face (the sheet changes)"], "method": "Plane-wave PAW DFT in our DFT code, with a smooth cutoff about 360 eV, Gaussian smearing of 0.01 eV, a dipole correction and a search for lower electronic states at each minimum and top. Structures, and every value that names no other method, are from r²SCAN+rVV10 on Γ alone, at its own lattice constant. The values of HSE06+rVV10, rev-vdW-DF2, RPBE are single points at those structures, and not their own minima or saddles. HSE06's rVV10 has our DFT code's own fitted damping. RPBE has no dispersion. Each value under energies includes the change that r²SCAN+rVV10 gave on a Γ-centred 3×3 k-mesh. The periodic cell is neutral, with one guest, and the sheet free-standing, with no substrate, metal film or field. Energies are static, with no zero-point or thermal terms, and with collinear spin and no spin–orbit coupling.", "search": "The learned potential PET-MAD-S 1.6 proposed the structures: it dropped the atom on up to ten spots of each face (or of one, where they're alike) and put it at 16 random places in the sheet, all within 2.7 Å of the defect's middle, and relaxed 5 ways through, of which 3 had their minima relaxed in DFT. The minima and tops given here were then relaxed in r²SCAN+rVV10, with every atom free and the cell fixed, the tops by a climbing elastic band. The atom was also dropped into the widest channel in r²SCAN+rVV10 itself. The path is the lowest over all those hops, which may be joined through copies by symmetry. Hops that looked far lower than the highest weren't climbed. No path was tried on which the atom stays behind in place of one of the sheet's, so a lower route may exist. The landings and the path were chosen on the coarser k-mesh. In choosing the deepest minimum, two more within 0.15 eV of the lowest were also compared on the finer one.", "lab_check": "The barriers are unchecked, as we found no measured one for a metal's passage through a known opening. Against related measurements, mostly on supported sheets or bulk crystals, r²SCAN+rVV10 missed two of our marks. Taking a top under the free atom's energy plus 0.3 eV as passable, it gave 4 of 5 reported outcomes (3 of them inferred with DFT's help), but not the only one that was blocked, Au at bilayer silica. For K on graphene it gave a binding 46% (0.46 eV) stronger, and a height just over 7% lower, than those on graphite, against marks of 25% and 7%. It met our marks on 6 bond lengths in graphene's holes (1.2% off on average; 4 are EXAFS fits of N-doped carbon powders) and on adatoms' sites and magnetism (5 of 6 right, but not Co's site).", "known_errors": "The search can miss a lower path or minimum. A second one, with other random starts and twice the effort, moved 5 of 58 random cases' barriers by over 0.1 eV: one down by 0.4 eV (53%), and four up by 8 to 14%. Another learned potential led DFT to a barrier over 0.1 eV lower in 2 of 27 (by 4 to 5%), and to such a deeper minimum in 1 of 28 (by 7% of its binding). Cells about twice as large moved 10 barriers by 0.05 eV on average (1.5% of their mean, but 45% of the smallest), and their binding energies by up to 7%, though the cases that depend most on the k-mesh weren't among them. In 4 cases VASP, on the same structures, differed by up to 0.02 eV in the barrier (at most 8%) and up to 0.13 eV in the binding energy (29% of that one).", "definitions": "A minimum counts if the guest has pulled none of the sheet's atoms from its place and lies within 3.5 Å of the defect's axis, or else only where no other was found. A landing is the lowest such one that an atom dropped from that side relaxed into, which can lie within the sheet, or at which the proposed paths stopped at over 2.8 Å from the middle on that side, if the way from there has the same top. A barrier is the path's top over that landing, so it leaves out the energy to get away again afterwards. The binding energy is the free atom's and the empty sheet's, less that of the deepest minimum that counts, which needn't lie on the path. A height is over the sheet's middle plane, as that lies about the atom. The solid metal is bcc Li. An atom is out of its place if it has lost over half of its bonds or, except at a landing, if the guest has taken its site. Such exchanges weren't searched for, and can lie much deeper.", "empty_sheet": {"cell": "Ga32S31", "unstrained_lattice_constant_A": 3.577, "faces_are_alike": false, "widest_straight_channel_radius_to_the_nuclei_A": 1.96, "cell_moment_muB": {"r²SCAN+rVV10": 0.0, "HSE06+rVV10": 0.0, "rev-vdW-DF2": 0.0, "RPBE": 0.0}, "highest_filled_and_lowest_empty_level_from_the_upper_vacuum_eV": {"r²SCAN+rVV10": [-6.12, -4.05], "HSE06+rVV10": [-6.36, -3.89]}, "about": "This is the lowest form that was found from starts near the plain cut. One whose atoms have hopped to other sites could be lower.", "largest_move_as_the_opening_relaxed_A": 0.27}, "free_atom_moment_muB": {"r²SCAN+rVV10": 1.0, "HSE06+rVV10": 1.0, "rev-vdW-DF2": 1.0, "RPBE": 1.0}, "energies": {"barrier_from_above_eV": {"r²SCAN+rVV10": 1.52, "HSE06+rVV10": 1.5, "rev-vdW-DF2": 1.38, "RPBE": 1.38}, "barrier_from_below_eV": {"r²SCAN+rVV10": 1.66, "HSE06+rVV10": 1.63, "rev-vdW-DF2": 1.58, "RPBE": 1.58}, "binding_energy_eV": {"r²SCAN+rVV10": 2.27, "HSE06+rVV10": 2.19, "rev-vdW-DF2": 2.17, "RPBE": 1.91}, "top_over_the_free_atom_eV": {"r²SCAN+rVV10": -0.61, "HSE06+rVV10": -0.56, "rev-vdW-DF2": -0.59, "RPBE": -0.33}, "deepest_minimum_over_the_solid_metal_eV": {"r²SCAN+rVV10": -0.65}, "top_over_the_solid_metal_eV": {"r²SCAN+rVV10": 1.01}, "deepest_minimum_over_an_adatom_on_the_perfect_sheet_eV": {"r²SCAN+rVV10": -1.08, "HSE06+rVV10": -1.01, "rev-vdW-DF2": -0.96, "RPBE": -0.96}, "top_over_an_adatom_on_the_perfect_sheet_eV": {"r²SCAN+rVV10": 0.58, "HSE06+rVV10": 0.62, "rev-vdW-DF2": 0.62, "RPBE": 0.61}}, "agreement": {"barrier_from_above": "The 4 functionals span 0.14 eV (9% of r²SCAN+rVV10's value), and agree on the sign.", "binding_energy": "The 4 functionals span 0.36 eV (16% of r²SCAN+rVV10's value), and agree on the sign.", "top_over_the_free_atom": "The 4 functionals span 0.28 eV (46% of r²SCAN+rVV10's value), and agree on the sign."}, "rates": {"about": "log₁₀ of the passages a second of an atom at the upper landing, by Arrhenius's law with an assumed, and not calculated, attempt frequency of 10¹³ per second. It leaves out getting away on the far side, and the atom's leaving by easier ways.", "at_100_C": {"r²SCAN+rVV10": -7.5, "HSE06+rVV10": -7.3, "rev-vdW-DF2": -5.6, "RPBE": -5.6, "spread_in_decades": 1.9}, "at_400_C": {"r²SCAN+rVV10": 1.6, "HSE06+rVV10": 1.8, "rev-vdW-DF2": 2.7, "RPBE": 2.7, "spread_in_decades": 1.0}}, "landing_from_above": {"height_A": 3.59, "nearest_neighbours_A": {"S": [2.34, 2.4]}, "guest_hirshfeld_moment_muB": 0.01, "guest_bader_charge_e": 0.92, "largest_move_of_a_sheet_atom_A": 0.49, "cell_moment_muB": {"r²SCAN+rVV10": 1.0, "HSE06+rVV10": 1.0, "rev-vdW-DF2": 1.0, "RPBE": 1.0}, "highest_filled_and_lowest_empty_level_from_the_upper_vacuum_eV": {"r²SCAN+rVV10": [-4.5, -3.87], "HSE06+rVV10": [-4.68, -3.78]}}, "landing_from_below": {"height_A": -3.68, "nearest_neighbours_A": {"S": [2.43, 2.45, 2.47]}, "guest_hirshfeld_moment_muB": 0.0, "guest_bader_charge_e": 0.92, "largest_move_of_a_sheet_atom_A": 0.42, "cell_moment_muB": {"r²SCAN+rVV10": 1.0, "HSE06+rVV10": 1.0, "rev-vdW-DF2": 1.0, "RPBE": 1.0}, "highest_filled_and_lowest_empty_level_from_the_upper_vacuum_eV": {"r²SCAN+rVV10": [-5.04, -4.43], "HSE06+rVV10": [-5.2, -4.32]}}, "top_of_the_path": {"height_A": -1.58, "nearest_neighbours_A": {"S": [2.21, 2.23, 2.24], "Ga": [2.33, 2.34, 2.39]}, "guest_hirshfeld_moment_muB": 0.01, "guest_bader_charge_e": 0.85, "largest_move_of_a_sheet_atom_A": 0.41, "cell_moment_muB": {"r²SCAN+rVV10": 1.0, "HSE06+rVV10": 1.0, "rev-vdW-DF2": 1.0, "RPBE": 1.0}, "highest_filled_and_lowest_empty_level_from_the_upper_vacuum_eV": {"r²SCAN+rVV10": [-5.11, -4.52], "HSE06+rVV10": [-5.26, -4.41]}, "energy_of_bending_the_sheet_alone_eV": 1.27}, "lower_minimum_away_from_the_opening": {"under_the_deepest_that_counts_eV": 0.07, "height_A": 3.59, "from_the_axis_A": 3.97, "nearest_neighbours_A": {"S": [2.4, 2.41, 2.51]}}, "path": {"about": "From above to below, in r²SCAN+rVV10, without the finer mesh. Energies count from the landing from above, and the images' include the smearing's entropy.", "steps": [{"minimum_eV": 0.0, "height_A": 3.59, "nearest_neighbours_A": {"S": [2.34, 2.4]}}, {"hop": "climbed", "top_eV": 1.31, "images_height_A": [3.59, 3.32, 2.79, 2.12, 1.39, 0.62, 0.22, 0.13], "images_eV": [0.0, 0.08, 0.42, 1.02, 1.31, 1.08, 0.75, 0.54], "images_cell_moment_muB": [1.0, 1.0, 1.0, 1.0, 1.0, 1.0, 1.0, 1.0]}, {"minimum_eV": 0.54, "height_A": 0.13, "nearest_neighbours_A": {"S": [2.26, 2.37], "Ga": [2.48, 2.63, 2.63, 2.64, 2.69]}}, {"hop": "climbed", "top_eV": 1.5, "images_height_A": [0.13, 0.13, 0.07, -0.31, -0.78, -1.58, -2.27, -3.09, -3.68], "images_eV": [0.54, 0.73, 0.98, 1.21, 1.31, 1.5, 1.13, 0.15, -0.14], "images_cell_moment_muB": [1.0, 1.0, 1.0, 1.0, 1.0, 1.0, 1.0, 1.0, 1.0]}, {"minimum_eV": -0.14, "height_A": -3.68, "nearest_neighbours_A": {"S": [2.43, 2.45, 2.47]}}], "crosses_this_far_from_the_axis_A": 2.4}, "structures": {"about": "Cartesian positions in Å, from r²SCAN+rVV10, of the guest and of 24 of the sheet's atoms about its way.", "cell": [[14.308, 0.0, 0.0], [-7.154, 12.391, 0.0], [0.0, 0.0, 19.0]], "empty": ["Ga -1.56 0.90 1.17", "Ga -1.74 1.00 -1.29", "S 0.00 0.00 -2.47", "S -1.74 2.99 2.26", "S -1.79 3.10 -2.29", "Ga 0.00 -1.80 1.17", "Ga 0.00 -2.01 -1.29", "S 1.72 -3.00 2.26", "S 1.79 -3.10 -2.29", "Ga 1.56 0.90 1.17", "Ga 1.74 1.00 -1.29", "S 3.46 0.01 2.26", "S 3.58 0.00 -2.29", "S 1.74 2.99 2.26", "S 1.79 3.10 -2.29", "Ga 3.57 -2.06 1.22", "Ga 3.59 -2.07 -1.22", "S -3.46 0.01 2.26", "S -3.58 0.00 -2.29", "Ga -1.77 -5.13 1.24", "Ga -3.57 -2.06 1.22", "Ga -3.59 -2.07 -1.22", "S -1.72 -3.00 2.26", "S -1.79 -3.10 -2.29"], "landing_from_above": ["Li -1.88 -1.08 3.55", "Ga -1.09 0.77 1.17", "Ga -1.66 0.98 -1.21", "S 0.06 -0.01 -2.47", "S -1.69 2.93 2.26", "S -1.77 3.07 -2.25", "Ga -0.15 -1.81 1.16", "Ga 0.01 -2.02 -1.30", "S 1.65 -2.98 2.24", "S 1.80 -3.12 -2.31", "Ga 1.59 1.13 1.12", "Ga 1.81 1.05 -1.34", "S 3.40 0.06 2.23", "S 3.63 -0.01 -2.35", "S 1.81 3.13 2.30", "S 1.80 3.15 -2.34", "Ga 3.49 -2.01 1.20", "Ga 3.57 -2.05 -1.24", "S -3.48 -0.02 2.20", "S -3.54 0.01 -2.23", "Ga -1.80 -5.22 1.22", "Ga -3.66 -2.08 1.17", "Ga -3.59 -2.08 -1.25", "S -1.83 -3.10 2.25", "S -1.80 -3.11 -2.31"], "landing_from_below": ["Li -1.82 -1.02 -3.64", "Ga -1.22 0.70 1.29", "Ga -1.66 1.01 -1.10", "S 0.03 -0.04 -2.41", "S -1.70 2.96 2.26", "S -1.76 3.06 -2.25", "Ga -0.20 -1.82 1.27", "Ga 0.04 -2.07 -1.18", "S 1.66 -2.98 2.24", "S 1.79 -3.12 -2.33", "Ga 1.52 1.09 1.17", "Ga 1.85 1.08 -1.29", "S 3.42 0.06 2.20", "S 3.61 -0.01 -2.38", "S 1.80 3.13 2.28", "S 1.79 3.14 -2.37", "Ga 3.49 -2.01 1.19", "Ga 3.57 -2.05 -1.25", "S -3.45 0.00 2.28", "S -3.52 -0.02 -2.19", "Ga -1.79 -5.15 1.22", "Ga -3.61 -2.07 1.32", "Ga -3.62 -2.10 -1.11", "S -1.82 -3.13 2.33", "S -1.81 -3.08 -2.28"], "top_of_the_path": ["Li -1.73 -1.04 -1.58", "Ga -1.19 0.73 1.25", "Ga -1.64 1.25 -1.14", "S 0.09 -0.03 -2.41", "S -1.71 2.99 2.28", "S -1.76 3.17 -2.33", "Ga -0.18 -1.85 1.15", "Ga 0.25 -2.22 -1.28", "S 1.65 -2.97 2.23", "S 1.91 -3.19 -2.46", "Ga 1.54 1.11 1.19", "Ga 1.81 1.05 -1.26", "S 3.41 0.05 2.23", "S 3.61 0.00 -2.33", "S 1.78 3.14 2.31", "S 1.79 3.13 -2.32", "Ga 3.48 -2.02 1.19", "Ga 3.59 -2.06 -1.26", "S -3.40 0.00 2.20", "S -3.58 0.01 -2.20", "Ga -1.80 -5.19 1.22", "Ga -3.63 -2.08 1.27", "Ga -3.78 -2.19 -1.17", "S -1.82 -3.12 2.25", "S -1.83 -3.15 -2.30"]}, "run_times": ["relaxation with r²SCAN+rVV10 in our DFT code (4 atoms): 8 s on 8 vCPUs (AMD EPYC).", "starting structures, relaxed by the learned potential PET-MAD-S 1.6 (63 atoms): 28 s on 4 vCPUs (AMD EPYC).", "r²SCAN+rVV10 relaxations in our DFT code, with searches for lower electronic states, 26 runs (63 to 64 atoms): 27 to 436 s each on 16 vCPUs (AMD EPYC, Intel Xeon).", "a search for resting places and paths, by the learned potential PET-MAD-S 1.6 (64 atoms): 408 s on 8 vCPUs (Intel Xeon).", "r²SCAN+rVV10 climbing elastic band in our DFT code, with a search for lower electronic states at its top, 6 runs (64 atoms): 572 to 922 s each on 16 vCPUs (AMD EPYC, AMD EPYC 9755, Intel Xeon).", "single points in our DFT code, with searches for lower electronic states, by r²SCAN+rVV10, rev-vdW-DF2, RPBE, 7 runs (1 to 64 atoms): 30 to 1,272 s each on 16 vCPUs (AMD EPYC, AMD EPYC 9755, Intel Xeon).", "HSE06+rVV10 single point in our DFT code, started from r²SCAN+rVV10's, with searches for lower electronic states, 3 runs (64 atoms): 549 to 1,430 s each on 16 vCPUs (AMD EPYC, Intel Xeon).", "single points in our DFT code, with searches for lower electronic states, by r²SCAN+rVV10 (63 atoms): 30 s on 16 vCPUs (Intel Xeon).", "HSE06+rVV10 single point in our DFT code, started from r²SCAN+rVV10's, with searches for lower electronic states, 2 runs (1 to 63 atoms): 14 to 15 s each on one H200.", "r²SCAN+rVV10 relaxation of the solid metal in our DFT code (1 atoms): 14 s on 8 vCPUs (AMD EPYC)."]}